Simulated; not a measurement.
{"formula": "La4TiO4Se4", "space_group": "C2/m", "property": "band gap under pressure", "method": {"name": "r²SCAN, from cells of slightly less and more volume with the shape and atoms relaxed, at 0 K", "program": "dft", "known_error": "In our tests of r²SCAN on nine mostly stiff crystals without moments, the gap's dE/d ln V was on average 1.0 eV from the measured one and its dE/dP 7 meV per GPa, though a soft crystal's error per GPa can be many times that."}, "caution": "Some of these results are doubtful; see the notes after them.", "values": {"gap_slope_with_pressure_meV_per_GPa": 1.5, "gap_slope_with_log_volume_eV": -0.1, "least_direct_gap_slope_with_log_volume_eV": -0.17, "hydrostatic_bulk_modulus_GPa": 68.2}, "structure": {"cell": {"a": 16.536, "b": 3.924, "c": 10.017, "beta": 117.81}, "sites": [["La", "4i", 0.2245, 0, 0.3222], ["La", "4i", 0.4762, 0, 0.6724], ["Ti", "2a", 0, 0, 0], ["O", "4i", 0.0497, 0, 0.2126], ["O", "4i", 0.3176, 0, 0.5914], ["Se", "4i", 0.1154, 0, 0.6292], ["Se", "4i", 0.3854, 0, 0.9823]], "relaxed_in": "r²SCAN", "starting_structure": "a calculated one, made by putting other elements into a structure from the Materials Project or the Crystallography Open Database and relaxing it with the learned potential PET-OMat"}, "ground_state": {"method": "r²SCAN", "program": "dft", "energy_above_hull_meV_per_atom": 17, "band_gap_eV": 0.83, "magnetic_order": "none"}, "notes_on_the_results": {"notes": ["With 2% less and more volume (steps of 0.02 in ln V), and the shape and atoms relaxed, the pressure changes by +1.43 and −1.30 GPa, which is a bulk modulus of 68.2 GPa. Each 1% of volume changes a by 0.42%, b by 0.24% and c by 0.45%, and the angles too.", "The r²SCAN gap changes by +2 meV when squeezed and by −2 meV when stretched, so dE/d ln V is −0.10 eV and dE/dP is 1.5 meV per GPa.", "The least direct gap changes by +2 meV when squeezed and by −5 meV when stretched, so its dE/d ln V is −0.17 eV and its dE/dP is 2.5 meV per GPa. The two sides differ, so that slope is rough.", "A slope of under 1 eV in the volume is within the method's error, so even its sign is unsure.", "The remaining notes are on the crystal's structure and ground state.", "At its size, the gap in r²SCAN is typically 20 to 40% too narrow, by our tests, and can be under half the real one."]}, "run_times": {"this_property": ["r²SCAN relaxation in a fixed cell, 9 runs (13 atoms, 144 k-points): from 21 s (3 steps) to 35 s (5 steps) on 16 vCPUs (AMD EPYC), summing to 3.9 min.", "r²SCAN single point with band energies, 3 runs (13 atoms, bands at 60 k-points): from 13 s (81 k-points) to 18 s (96 k-points) on 16 vCPUs (AMD EPYC), summing to 44 s.", "Together these used 75 vCPU-minutes."]}}